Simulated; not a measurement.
{"series": "CH3CH2OH* → CH3CH2O* + H* on Ir(111)", "what_changes": "the layer that covers the face", "about": "These values are gathered from the members' own records, and the series may have further members that aren't given here. A pair of members is compared in the methods that have both. The methods disagree on it if two put it in opposite orders, each by more than any stated margin, and it's otherwise too close to tell if one is within that margin. Signs are counted likewise. A percentage is null where the mean size is within the margin. Agreement between methods doesn't show that they're right.", "quantities": [{"quantity": "the top above the free molecule, in eV", "methods_and_checks": ["Plane-wave PAW DFT. rev-vdW-DF2 made the structures and vibrations, from starts that learned potentials proposed, and r²SCAN+rVV10, optB88-vdW and RPBE are single points on those structures. optB88-vdW is close kin to rev-vdW-DF2, so their agreement shows little. RPBE has no dispersion, so it binds large fragments too weakly, to the slab and to each other. A star marks what is adsorbed. Energies are electronic, with no zero-point energy unless they say so. PET-MAD ran with D3 dispersion. A covered cell keeps its whole layer, and no barrier to getting through that is counted. Against 15 barriers of small molecules on Ru, Rh, Ir and NiAl, derived from measurements (three are those of functionals that match molecular beams, one of them RPBE), the mean absolute error was 0.41 eV (46% of the mean size) in rev-vdW-DF2, 0.50 (55%) in r²SCAN+rVV10, 0.35 (39%) in optB88-vdW and 0.16 (18%) in RPBE. On average rev-vdW-DF2 put the 7 from the gas 0.56 eV (77%) too low, the 5 splittings on the surface 0.29 eV (31%) too low and the 3 recombinations 0.28 eV (22%) too high. In rev-vdW-DF2, 29 differences between them of over 0.2 eV (0.87 on average) were 58% off, and 86% had the right sign. So rev-vdW-DF2 missed our pass mark (0.2 eV and 25%, with differences under 50% off and 85% right in sign). RPBE met it. Trends between faces are barely tested. No measured case had a halogen, a precursor or a large ligand, or was on Mo or a silicide. That check is of clean faces. Among spectators only two values were checked, water's binding among O on Ru and CO's barrier to burning among O on Rh (with 0.44 of a layer, against the measured 0.5), and the mean absolute error was 0.18 eV (20% of the mean size) in rev-vdW-DF2, 0.33 (37%) in r²SCAN+rVV10, 0.18 (21%) in optB88-vdW and 0.27 (30%) in RPBE. These are too few for a pass."], "members": [{"member": "none", "rev-vdW-DF2": -0.08, "optB88-vdW": -0.08, "RPBE": 0.78}, {"member": "(Cp)*, 3 in the cell, or 1.9 a nm² (Cp is cyclopentadienyl, C5H5)", "note": "Its own record lists doubts. ", "rev-vdW-DF2": -0.03, "r²SCAN+rVV10": -0.17, "optB88-vdW": -0.08, "RPBE": 1.01}, {"member": "(EtCp)*, 3 in the cell, or 1.9 a nm² (EtCp is ethylcyclopentadienyl, C7H9)", "note": "Its own record lists doubts.", "rev-vdW-DF2": 0.02, "r²SCAN+rVV10": -0.08, "optB88-vdW": -0.05, "RPBE": 1.02}, {"member": "(MeCp)*, 3 in the cell, or 1.9 a nm² (MeCp is methylcyclopentadienyl, C6H7)", "note": "Its own record lists doubts.", "rev-vdW-DF2": 0.0, "r²SCAN+rVV10": -0.12, "optB88-vdW": -0.08, "RPBE": 1.04}, {"member": "hfac*, 3 in the cell, or 1.9 a nm² (hfac is hexafluoroacetylacetonate, C5HO2F6)", "note": "Its own record lists doubts.", "rev-vdW-DF2": -0.06, "r²SCAN+rVV10": -0.24, "optB88-vdW": -0.16, "RPBE": 1.08}, {"member": "Me-amd*, 4 in the cell, or 2.5 a nm² (Me-amd is N,N'-dimethylacetamidinate, C4H9N2)", "note": "Its own record lists doubts.", "rev-vdW-DF2": -0.13, "r²SCAN+rVV10": -0.25, "optB88-vdW": -0.21, "RPBE": 0.97}, {"member": "CH2CHCH2*, 3 in the cell, or 2.9 a nm²", "note": "Its own record lists doubts.", "rev-vdW-DF2": 0.06, "r²SCAN+rVV10": -0.04, "optB88-vdW": 0.08, "RPBE": 1.54}, {"member": "PF3*, 3 in the cell, or 2.9 a nm²", "note": "Its own record lists doubts.", "rev-vdW-DF2": -0.15, "r²SCAN+rVV10": -0.29, "optB88-vdW": -0.2, "RPBE": 0.87}, {"member": "acac*, 5 in the cell, or 3.1 a nm² (acac is acetylacetonate, C5H7O2)", "note": "Its own record lists doubts. ", "r²SCAN+rVV10": 0.08, "optB88-vdW": 0.32, "RPBE": 1.98}, {"member": "CO*, 8 in the cell, or 7.8 a nm²", "note": "Its own record lists doubts. ", "rev-vdW-DF2": 0.19, "r²SCAN+rVV10": 0.0, "optB88-vdW": 0.17, "RPBE": 1.6}, {"member": "Cl*, 8 in the cell, or 7.8 a nm²", "note": "Its own record lists doubts. ", "rev-vdW-DF2": 0.67, "RPBE": 1.89}, {"member": "F*, 12 in the cell, or 11.6 a nm²", "note": "Its own record lists doubts.", "r²SCAN+rVV10": -0.8, "optB88-vdW": -0.61, "RPBE": 0.61}]}]}